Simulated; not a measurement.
{"formula": "In7AlAs8", "space_group": "F-43m", "property": "point defect", "of": {"defect": "In vacancy", "site": ["In", "4a", 0, 0, 0]}, "method": {"name": "HSE06 supercell at one k-point, with the atoms held where r²SCAN+rVV10 left them after a search in PBEsol, and corrected for its size", "program": "VASP 6.6.1, with our DFT code for the band gap and the permittivities, and pydefect 0.10.1 for the correction", "known_error": "This sort of defect wasn't checked systematically, but donors' levels deeper than 0.1 eV were 0.3 eV from measured ones on average, and anion vacancies' 0.5 eV."}, "notes": ["A shallow level's depth isn't the hybrid's own, since the model takes its mass and permittivity from the study in r²SCAN."], "caution": "Some of these results are doubtful; see the notes after them.", "structure": {"cell": {"a": 12.055}, "sites": [["In", "4a", 0, 0, 0], ["In", "24g", 0.0007, 0.25, 0.25], ["Al", "4b", 0.5, 0.5, 0.5], ["As", "16e", 0.3804, 0.3804, 0.3804], ["As", "16e", 0.875, 0.875, 0.875]], "relaxed_in": "r²SCAN+rVV10", "starting_structure": "an ordered model of a disordered alloy, made by putting other elements into a structure from the Materials Project or the Crystallography Open Database and relaxing it with the learned potential PET-OMat"}, "values": {"host_band_gap_eV": 0.69, "stable_charges": [3, 1, 0], "transition_levels": [{"charges": "+3/+1", "above_valence_band_eV": 0.3, "below_conduction_band_eV": 0.4}, {"charges": "+1/0", "above_valence_band_eV": 0.69, "below_conduction_band_eV": 0.0, "kind": "shallow donor"}]}, "ground_state": {"method": "r²SCAN+rVV10", "program": "our DFT code", "energy_above_hull_meV_per_atom": 8, "magnetic_order": "none"}, "notes_on_the_results": {"notes": ["Charges from +3 to −3 were calculated, in a supercell of 64 atoms whose images lie 12.1 Å apart. There, at one mean-value k-point, away from Γ, VASP relaxed about 26 defect structures with PBEsol, and then, with r²SCAN+rVV10, the best at each charge that the defect held. A relaxation stops, often at its first step in the second functional, once it is predicted to gain under 4 meV more in the first or 8 meV in the second, and that gain is counted. One that runs out of steps may have up to 50 meV left. The size correction (after Kumagai and Oba) uses a static permittivity of 13.7, from our DFT code's perturbation theory with r²SCAN. That functional gives this crystal a direct gap of only 0.43 eV, so the permittivity is a rough one, from a coarse k-mesh that avoids the points of high symmetry. Of two sites it is on the one that is lowest at a charge of −3, by 0.22 eV in PBEsol. Its other charges were started only there, and on another site its levels may differ.", "VASP then ran HSE06 on seven of the defect's structures and on the perfect cell, with the atoms held. Those are the states that were stable in r²SCAN or might become so, and the hybrid hasn't tested any other charge. The valence-band top is the perfect cell's highest level, moved by r²SCAN's step from its k-point to the true top, and the gap of 0.7 eV is HSE06's by our DFT code.", "A hybrid can put a charge's structures and spins in another order than r²SCAN+rVV10 does, and tends to favour bonds between anions. So any other one that r²SCAN+rVV10 had relaxed was to be repeated too, if by r²SCAN+rVV10's differences of energy it would come within 0.2 eV of being stable in HSE06, or within 0.8 eV where it has more such bonds than r²SCAN+rVV10's choice. That added one run, at a charge of −1, but that changes none of the stable states.", "As the Fermi level rises through the gap, the defect's charge goes from +3 to +1, then 0. (+3/+1) lies 0.30 eV above the valence-band top and 0.40 eV below the conduction-band bottom. It takes more than one electron at once (negative U), and there the charge +2 lies 0.17 eV higher. (+1/0) is shallow: no deeper state of its electron was found, and a hydrogen-like model with a calculated band mass of 0.059 free-electron masses binds it by under 0.01 eV. No negative state was found to be stable in the gap (though the crossing (+1/−2) lies only 0.01 eV inside the conduction band).", "At a charge of +1, one As atom nearby moves 2.6 Å, into the empty site, and then has 3 As at 2.48 Å. At a charge of +3, one As atom nearby moves 2.4 Å, into the empty site, and then has 3 As at 2.48 Å.", "Where this defect's charge is +3, an atom has left its site, or a carrier lies some way off, so the defect has no clear centre. The size correction's point charge is then put at whichever of several places, among the defect's parts, makes the correction largest. One point charge describes so extended a defect only roughly, so that energy and its levels are less sure.", "At a charge of −1 or above, the vacancy's holes can bond the anions around it in many ways. So further starting structures brought those anions together, or moved one towards the empty site. The most promising new structures, if any, were also relaxed in r²SCAN+rVV10, and count where it finds them clearly lower. A still lower one isn't ruled out. That near the valence-band top, and at so high a charge, (+3/+1) may not lie in the gap at all, given the error of the correction for the cell's size.", "At a charge of +1 and +3 it has in effect become As on In's site beside a vacancy of As. No barrier to that change was calculated, so a plain vacancy may persist, with other levels. With so narrow a gap in r²SCAN the bands are far from parabolic, so the band mass is rough, and so is a shallow level's depth. Only the nearest neighbours are listed, so longer bonds may be left out.", "The remaining notes are on the crystal's structure and ground state.", "In r²SCAN+rVV10, a gap as narrow as this crystal's is often half the real one, or less."]}, "run_times": {"this_property": ["Our DFT code, r²SCAN single point, 2 runs (16 atoms): 6 s (3×3×3 k-mesh) and 12 s (5×5×5 k-mesh) on 4 vCPUs (AMD EPYC).", "Our DFT code, r²SCAN single point with band energies (16 atoms, 4×4×4 k-mesh, bands at 32 k-points): 15 s on 16 vCPUs (AMD EPYC).", "Our DFT code, r²SCAN single point with band energies, 2 runs (16 atoms, 4×4×4 k-mesh): 10 s (bands at 2 k-points) and 15 s (bands at 4 k-points) on 4 vCPUs (AMD EPYC).", "Our DFT code, HSE06 single point (16 atoms, 4×4×4 k-mesh): 91 s on 16 vCPUs (AMD EPYC).", "Our DFT code, r²SCAN DFPT permittivity and Born charges with their ground state (16 atoms, 3×3×3 k-mesh): 1.9 min on 16 vCPUs (AMD EPYC).", "Our DFT code, r²SCAN DFPT Γ-point phonons with their ground state (16 atoms, 3×3×3 k-mesh): 11 min on 16 vCPUs (AMD EPYC).", "pydefect, finite-size charge corrections, 37 runs: 2 to 5 s each on 4 vCPUs, summing to 1.7 min.", "Its runs, timed or not, include those on the perfect crystal, and the semilocal search for the defect's structures."]}}